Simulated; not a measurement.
{"formula": "AgNbS3", "space_group": "Cmcm", "property": "Seebeck coefficient against doping and temperature", "of": {"carriers": "electrons"}, "method": {"name": "Boltzmann equation at a constant relaxation time, on HSE06's bands with spin–orbit coupling, as our own script fitted them to its levels and r²SCAN's", "program": "The DFT code and BoltzTraP2 26.3.1", "known_error": "In our tests on five undoped semimetals at 300 K, it had the wrong sign in two, and missed the measured coefficients by 8 to 79 μV/K, while it gave another, Fe₂VAl, a false gap of about 1 eV. In later tests with the DFT code on ScAs and WSi₂, whose bands overlap by over 1 eV, it had the right signs, and missed their small coefficients by up to 7 μV/K. In our tests on 16 doped crystals with gaps under 1 eV in r²SCAN, it missed 66 measured coefficients by 20 μV/K in the median, and nine in ten by under 70."}, "notes": ["BoltzTraP2 interpolated the bands from 183 k-points that symmetry leaves distinct, and misses further points near the edges by about 1 meV.", "The undoped values hang on the gap, and the coefficient above all on the assumption that electrons and holes have the same relaxation time. At 300 K they hold only for a perfect crystal, since a real one's defects can outnumber so few carriers.", "Each mass is that of one parabolic band with as many electrons and the same conductivity or Seebeck coefficient. Those are of the electrons alone, and count the undoped crystal's own among them.", "The values without an axis are for grains of all orientations side by side.", "While one sign of carrier conducts, the coefficient depends on how the relaxation time changes with energy, and not on its length. The second set of values has scattering in proportion to the density of states, which in doped crystals missed measurements by more, nearly always falling short, and sometimes had the wrong sign.", "Doping only moves the Fermi level in the static crystal's bands, which is crude at 10²¹ per cm³. Phonon drag and polarons are left out, and whether the crystal can be so doped or so heated isn't calculated.", "The remaining notes are on the crystal's structure and ground state.", "r²SCAN puts Cu's and Ag's filled d levels too high, so such a compound's gap is typically 0.6 to 1.1 eV too narrow, and can close."], "caution": "Some of these results are doubtful; see the notes after them.", "structure": {"cell": {"a": 3.393, "b": 14.121, "c": 7.798}, "sites": [["Ag", "4a", 0, 0, 0], ["Nb", "4c", 0, 0.2629, 0.25], ["S", "4c", 0, 0.8977, 0.25], ["S", "8f", 0, 0.3269, 0.5703]], "relaxed_in": "r²SCAN", "starting_structure": "a calculated one from the Open Quantum Materials Database"}, "values": {"net_doping_per_cm3": [1e+18, 1e+19, 1e+20, 1e+21], "seebeck_coefficient_microvolt_per_K": {"300 K": [-411, -223, -75, -30], "600 K": [-39, -274, -140, -58], "900 K": [34, -95, -188, -84]}, "seebeck_coefficient_with_scattering_by_density_of_states_microvolt_per_K": {"300 K": [-357, -174, -41, -5], "600 K": [-23, -217, -83, -3], "900 K": [46, -51, -112, -7]}, "seebeck_coefficient_by_axis_microvolt_per_K": {"a": {"300 K": [-409, -220, -76, -39], "600 K": [-125, -287, -146, -76], "900 K": [-44, -164, -207, -111]}, "b": {"300 K": [-417, -228, -78, -26], "600 K": [-146, -292, -141, -47], "900 K": [-45, -161, -187, -68]}, "c": {"300 K": [-409, -222, -73, -26], "600 K": [35, -257, -135, -50], "900 K": [92, -36, -177, -71]}}, "conductivity_over_relaxation_time_1e18_per_ohm_m_s": {"300 K": [0.053, 0.52, 4.7, 32], "600 K": [0.21, 0.52, 4.4, 31], "900 K": [0.93, 0.98, 4.1, 29]}, "conductivity_over_relaxation_time_by_axis_1e18_per_ohm_m_s": {"a": {"300 K": [0.04, 0.39, 3.4, 30], "600 K": [0.13, 0.37, 3.3, 29], "900 K": [0.58, 0.67, 3.2, 29]}, "b": {"300 K": [0.041, 0.41, 3.9, 25], "600 K": [0.14, 0.41, 3.7, 24], "900 K": [0.61, 0.71, 3.4, 22]}, "c": {"300 K": [0.078, 0.77, 6.8, 40], "600 K": [0.36, 0.76, 6.3, 38], "900 K": [1.6, 1.6, 5.8, 36]}}, "undoped_seebeck_coefficient_microvolt_per_K": {"300 K": 76, "600 K": 54, "900 K": 49}, "undoped_seebeck_coefficient_with_scattering_by_density_of_states_microvolt_per_K": {"300 K": 56, "600 K": 55, "900 K": 58}, "undoped_seebeck_coefficient_by_axis_microvolt_per_K": {"a": {"300 K": -85, "600 K": -36, "900 K": -27}, "b": {"300 K": -122, "600 K": -58, "900 K": -29}, "c": {"300 K": 191, "600 K": 124, "900 K": 106}}, "undoped_conductivity_over_relaxation_time_1e18_per_ohm_m_s": {"300 K": 0.0051, "600 K": 0.21, "900 K": 0.93}, "undoped_conductivity_over_relaxation_time_by_axis_1e18_per_ohm_m_s": {"a": {"300 K": 0.003, "600 K": 0.13, "900 K": 0.58}, "b": {"300 K": 0.003, "600 K": 0.13, "900 K": 0.61}, "c": {"300 K": 0.0093, "600 K": 0.38, "900 K": 1.6}}, "undoped_carriers_of_each_sign_per_cm3": {"300 K": 4.2e+16, "600 K": 1.9e+18, "900 K": 9.2e+18}, "fermi_level_above_the_conduction_band_bottom_eV": {"300 K": [-0.06, 0.01, 0.13, 0.45], "600 K": [-0.13, -0.05, 0.11, 0.44], "900 K": [-0.14, -0.1, 0.07, 0.41]}, "conductivity_mass_in_electron_masses": {"300 K": [0.54, 0.54, 0.6, 0.89], "600 K": [0.58, 0.59, 0.64, 0.92], "900 K": [0.65, 0.65, 0.7, 0.98]}, "seebeck_mass_in_electron_masses": {"300 K": [0.54, 0.54, 0.56, 1.0], "600 K": [0.56, 0.57, 0.59, 0.98], "900 K": [0.62, 0.62, 0.66, 0.97]}, "highest_power_factor_over_relaxation_time_1e10_W_per_m_K2_s": {"300 K": 3.1, "600 K": 10, "900 K": 20}, "doping_at_that_power_factor_per_cm3": {"300 K": 7e+20, "600 K": 8e+20, "900 K": 8e+20}, "seebeck_coefficient_at_that_power_factor_microvolt_per_K": {"300 K": -36, "600 K": -65, "900 K": -92}, "with_a_coefficient_of_at_least_100_microvolt_per_K": {"highest_power_factor_over_relaxation_time_1e10_W_per_m_K2_s": {"300 K": 3.1, "600 K": 8.7, "900 K": 20}, "doping_at_that_power_factor_per_cm3": {"300 K": 3e+19, "600 K": 2e+20, "900 K": 6e+20}, "seebeck_coefficient_at_that_power_factor_microvolt_per_K": {"300 K": -134, "600 K": -100, "900 K": -100}}, "gap_of_these_bands_eV": 0.29}, "ground_state": {"method": "r²SCAN", "program": "dft", "energy_above_hull_meV_per_atom": 2, "magnetic_order": "none"}, "notes_on_the_results": {"notes": ["The bands are r²SCAN's, corrected by a fit to HSE06's own levels at 42 k-points. Near the edges the fit misses a point that is left out of it by about 2 meV, on average.", "The bands have a gap of 0.29 eV, against an overlap of 0.09 eV in r²SCAN with spin–orbit coupling. HSE06 was made self-consistent on a thin k-mesh, which can widen a narrow gap by about 0.05 eV.", "Within 0.3 eV of their bottom, the conduction bands have minima at Γ (one valley).", "If the real crystal has a gap, even HSE06 may leave it too narrow or closed, since the structure was relaxed without one, which can move the bonds that set it.", "The undoped crystal's own electrons and holes change the coefficient by 10 μV/K or more up to 10¹⁹ per cm³ at 600 K and up to 10¹⁹ at 900 K, and the second set's often at heavier doping and lower temperature too. Those values, of which some even have their sign reversed, hang on the gap, and on giving electrons and holes the same relaxation time.", "The highest power factor is sought among the dopings of 10¹⁷ to 10²¹ per cm³ that give the coefficient the carriers' own sign, and leave the Fermi level within 0.5 eV of the gap. At 300, 600 and 900 K its coefficient is under 100 μV/K in size, so the carriers' own conduction of heat would leave a poor thermoelectric."]}, "run_times": {"this_property": ["r²SCAN+SOC single point with band energies, 5 runs (10 atoms, 270 k-points): from 24 s (bands at 4 k-points) to 60 s (bands at 102 k-points) on 16 vCPUs (Intel Xeon), summing to 3.1 min.", "Gaussian-process model of a hybrid's correction to the bands, 3 runs: 1 to 2 s each on 4 vCPUs (AMD EPYC), summing to 4 s.", "HSE06+SOC single point with band energies, 2 runs (10 atoms, 36 k-points, light settings): 1.8 min (bands at 18 k-points) and 3.5 min (bands at 12 k-points) on 16 vCPUs (Intel Xeon).", "BoltzTraP2, band interpolation and Boltzmann transport (10 atoms, 7 bands, 183 irreducible k-points): 3 s on 4 vCPUs (AMD EPYC).", "BoltzTraP2, band interpolation and search for valleys (10 atoms, 7 bands, 183 irreducible k-points): 2 s on 4 vCPUs (AMD EPYC).", "Together these used 2.2 vCPU-hours."]}}